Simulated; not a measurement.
{"formula": "WCo5Ga4", "space_group": "P4/mmm", "property": "phonon-limited electrical resistivity", "method": {"name": "An attempt at harmonic phonons and their coupling to each spin's electrons by linear response in PBEsol, without spin–orbit coupling", "program": "dft", "known_error": "It leaves out magnons and disorder of the spins, and in our tests it gave 0.24 to 0.79 times the measured resistivities of seven magnets that are ordered at 300 K, and Fe's current a polarisation of 21%, against 77% measured in a film (arXiv:2412.20531)."}, "notes": ["It's in PBEsol since we don't run r²SCAN's linear response on magnets.", "The remaining notes are on the crystal's structure and ground state.", "r²SCAN puts the magnetic metals Cr, Fe and Co too low in energy beside many of their compounds, so one that has been made can seem unstable, most of all where that element is among its competing phases.", "r²SCAN can give a metal moments that are too large, or that the real one lacks, and can choose the wrong order."], "values": {"resistivity_300K_microohm_cm": null}, "structure": {"cell": {"a": 2.806, "c": 15.276}, "sites": [["W", "1a", 0, 0, 0], ["Co", "1d", 0.5, 0.5, 0.5], ["Co", "2h", 0.5, 0.5, 0.1116], ["Co", "2h", 0.5, 0.5, 0.3077], ["Ga", "2g", 0, 0, 0.2109], ["Ga", "2g", 0, 0, 0.4037]], "relaxed_in": "r²SCAN", "starting_structure": "a calculated one from the Alexandria database"}, "ground_state": {"method": "r²SCAN", "program": "dft", "energy_above_hull_meV_per_atom": 24, "magnetic_order": "ferrimagnetic"}, "notes_on_the_results": {"notes": ["No value is given. PBEsol loses its moments, so the response would be of another state than the ground state's. Either state may be the real one."]}, "run_times": {"this_property": ["PBEsol single point, 2 runs (20 atoms): 45 s (49 k-points, spin-polarised) and 46 s (400 k-points) on 4 vCPUs (Intel Xeon).", "PBEsol single point (20 atoms, 400 k-points, spin-polarised): 28 s on 16 vCPUs (Intel Xeon).", "PBEsol relaxation (20 atoms, 200 k-points, 8 steps): 88 s on 16 vCPUs (Intel Xeon).", "Together these used 37 vCPU-minutes."]}}